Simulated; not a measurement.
{"formula": "Ba8Bi5F", "space_group": "I-4", "property": "electric field gradients and quadrupole couplings", "method": {"name": "r²SCAN+rVV10", "program": "dft", "known_error": "In our tests on 74 crystals, 83 quadrupole couplings of various elements lay typically 10% from the measured ones, and within 25% four times in five, though small ones can be far off."}, "notes": ["The gradients are for atoms at rest. Vzz is the tensor's principal value of largest size. A coupling is the size of eQVzz/h, for the isotope's tabulated quadrupole moment Q (Stone, IAEA, INDC(NDS)-0833, 2021, and for Bi arXiv:2503.19488). A site's number counts its element's sites in the structure's order. The gradients are calculated with harder PAW data than usual, which can change the gradients at elements other than Bi by about a tenth.", "Spin–orbit coupling is left out, which can move the gradients at and beside Bi. In our tests it moved some heavy elements' by next to nothing, and Bi's in Bi₂Se₃ by over half.", "The remaining notes are on the crystal's structure and ground state.", "The ground state's two gaps alone don't show whether spin–orbit coupling has inverted the bands.", "Without spin–orbit coupling, the gap in r²SCAN+rVV10 of a compound of Pb, Bi or Po can be far wider than the real one, as it is in PbTe and Bi₂Te₃.", "With spin–orbit coupling a gap in r²SCAN+rVV10 is usually too narrow, unless the bands are inverted, so it needn't be nearer the real one than the gap without."], "values": {"sites": {"Ba1": {"Vzz_1e21_V_per_m2": 9.89, "asymmetry": 0.65, "isotope": "137Ba", "quadrupole_coupling_size_MHz": 56.4, "highest_NQR_line_MHz": 30.1}, "Ba2": {"Vzz_1e21_V_per_m2": 11.0, "asymmetry": 0.28, "isotope": "137Ba", "quadrupole_coupling_size_MHz": 62.7, "highest_NQR_line_MHz": 31.7}, "Bi1": {"Vzz_1e21_V_per_m2": 19.8, "asymmetry": 0.0, "Vzz_axis": "along c", "isotope": "209Bi", "quadrupole_coupling_size_MHz": 202, "highest_NQR_line_MHz": 33.6}, "Bi2": {"Vzz_1e21_V_per_m2": -15.4, "asymmetry": 0.61, "Vzz_axis": "at 46° to its shortest bond (to Ba)", "isotope": "209Bi", "quadrupole_coupling_size_MHz": 157, "highest_NQR_line_MHz": 25.4}, "F": {"Vzz_1e21_V_per_m2": -0.93, "asymmetry": 0.0}}}, "structure": {"cell": {"a": 10.367, "c": 10.703}, "sites": [["Ba", "8g", 0.0642, 0.1961, 0.2963], ["Ba", "8g", 0.0779, 0.3161, 0.9276], ["Bi", "2a", 0, 0, 0], ["Bi", "8g", 0.1255, 0.2485, 0.6161], ["F", "2c", 0, 0.5, 0.25]], "relaxed_in": "r²SCAN+rVV10", "starting_structure": "a calculated one from the Alexandria database"}, "ground_state": {"method": "r²SCAN+rVV10", "program": "dft", "energy_above_hull_meV_per_atom": 99, "magnetic_order": "none"}, "notes_on_the_results": {"notes": ["By Löwdin's projections, Bi1's p orbital along the axis of Vzz holds 1.28 electrons, and the two across it 1.32 each on average; Bi2's p orbital along the axis of Vzz holds 1.33 electrons, and the two across it 1.30 each on average. These counts move charge from anions to cations, so they compare only between sites with like neighbours, and to about 0.03 electron. In our tests an imbalance of under 0.2 electron followed the gradient poorly."]}, "run_times": {"this_property": ["r²SCAN+rVV10 single point with electric field gradients (14 atoms, 4×4×4 k-mesh, 800 eV cutoff): 3.8 min on 4 vCPUs (AMD EPYC).", "r²SCAN+rVV10 single point (14 atoms, 4×4×4 k-mesh): 60 s on 4 vCPUs (AMD EPYC).", "Together these used 19 vCPU-minutes."]}}